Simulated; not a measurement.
{"formula": "La2Ag3Al5", "space_group": "Ibam", "property": "orbital make-up of the electronic states", "method": {"name": "r²SCAN, with Löwdin's projections of the states", "program": "our DFT code", "known_error": "In our tests on 61 crystals, our DFT code and VASP agreed within 0.05 eV on a centre and 1 point on a share nine times in ten, but another choice of orbitals often changes a share by 10 to 60% of itself, and typically moves a centre by 0.1 eV, or by 0.3 for an early metal's d and 0.7 for a metal's p."}, "notes": ["Our DFT code projects the states on free atoms' orbitals, made orthogonal by Löwdin's method, and our own script averages over energy, so counts and shares are approximate.", "A shell's centre is the mean energy of the middle 80% of its filled states, over all its element's atoms, and its marks are the means around their 10% and 90% points. Its count includes its share of the bonds, so a formally empty shell has one too.", "Energies are from the Fermi level, and states are counted down to −12 eV, or −17 for La 5d and Al 3p. A shell may have gaps between its marks, so its centre is a mean and needn't be a level. Weight in a distant band can pull a mark far out, and the centre too.", "Densities of states are of both spins, and are converged to about 5%, except beside narrow peaks and in dips. Those at the Fermi level are averaged over about 0.1 eV, so beside a steep edge they take in its tail.", "The rest of the states lies in shells that aren't named, such as most elements' outer s, or in no orbital, as between the atoms. Most metals' empty p shells aren't projected on, so their neighbours' counts and shares take in part of that weight.", "The d shell of La is wide enough to take in part of the neighbours' states, so its weight in the filled states and at the Fermi level can be too high.", "The f shell of La is empty in the free atom, so its count is mixed in from other states, and its weight in the filled states and at the Fermi level depends much on the projection."], "structure": {"cell": {"a": 10.88, "b": 12.514, "c": 6.23}, "sites": [["La", "8j", 0.241, 0.3712, 0], ["Ag", "4a", 0, 0, 0.25], ["Ag", "8j", 0.123, 0.6291, 0], ["Al", "4b", 0.5, 0, 0.25], ["Al", "8g", 0, 0.2398, 0.25], ["Al", "8j", 0.1422, 0.1169, 0]], "relaxed_in": "r²SCAN", "starting_structure": "a calculated one from the Alexandria database"}, "values": {"filled_shells": {"La 5d": {"electrons_per_atom": 2.3, "centre_eV": -1.9, "lower_mark_eV": -5.9, "upper_mark_eV": -0.2}, "La 4f": {"electrons_per_atom": 0.1, "centre_eV": -1.57, "lower_mark_eV": -5.2, "upper_mark_eV": -0.2}, "Ag 4d": {"electrons_per_atom": 9.7, "centre_eV": -5.55, "lower_mark_eV": -6.3, "upper_mark_eV": -4.5}, "Al 3p": {"electrons_per_atom": 2.3, "centre_eV": -2.57, "lower_mark_eV": -6.4, "upper_mark_eV": -0.5}}, "states_at_the_fermi_level_per_eV_per_atom": 0.46, "mean_states_per_eV_per_atom_in_ranges_from_the_fermi_level": {"−1.5 to 0 eV": 0.58, "−0.3 to 0 eV": 0.5, "0 to 0.3 eV": 0.38, "0 to 1.5 eV": 0.32}, "shares_at_the_fermi_level_percent": {"La 5d": 44, "Al 3p": 38, "Ag 4d": 5, "La 4f": 3, "the rest": 10}, "states_at_the_fermi_level_per_eV_per_atom_of_its_element": {"La 5d": 1.0, "La 4f": 0.073, "Ag 4d": 0.074, "Al 3p": 0.35}}, "ground_state": {"method": "r²SCAN", "program": "our DFT code", "energy_above_hull_meV_per_atom": 5, "magnetic_order": "none"}, "notes_on_the_results": {"notes": ["Within 1.5 eV of the Fermi level the density of states, per eV and atom and averaged over about 0.1 eV, is highest (0.67) at −0.75 eV. It stays above half of that from −2.18 to +0.23 eV, which reaches beyond those 1.5 eV. Within 1.5 eV of the Fermi level it is lowest (0.23) at +0.95 eV."]}, "run_times": {"this_property": ["Our DFT code, r²SCAN single point with density of states (20 atoms, 7×7×7 k-mesh, 12×12×12 k-mesh for the density of states): 1.9 min on 16 vCPUs (AMD EPYC)."]}}